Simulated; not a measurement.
{"formula": "Ba3Tm2ReO9", "space_group": "P-3m1", "property": "electric field gradients and quadrupole couplings", "method": {"name": "r²SCAN", "program": "our DFT code", "known_error": "In our tests on 74 crystals, none a known magnet or with a U, 83 quadrupole couplings lay typically 10% from the measured ones, but small ones can be far off, and in four salts with nearly degenerate d orbitals Fe's Mössbauer splittings were mostly 1.6 to 3 times too large."}, "notes": ["The gradients are for atoms at rest. Vzz is the tensor's principal value of largest size. A coupling is the size of eQVzz/h, for the isotope's tabulated quadrupole moment Q (Stone, IAEA, INDC(NDS)-0833, 2021). A site's number counts its element's sites in the structure's order. The gradients are calculated with harder PAW data than usual, which can change the gradients at elements other than Re by about a tenth.", "Spin–orbit coupling is left out, which can move the gradients at and beside Re. In our tests it moved some heavy elements' by next to nothing, and Bi's in Bi₂Se₃ by over half.", "The gradients are those of the magnetic state, whose order, uneven filling of the orbitals or slight distortion can give a site a gradient or an asymmetry that the structure's symmetry forbids. Where it makes a site's atoms differ, the largest is given. An NQR line leaves out the hyperfine field of that order, which would split it.", "In our tests on five metals of lanthanides with 4f in the core, each relaxed in both codes, our DFT code's and VASP's gradients at atoms other than the lanthanide and Pt differed by up to a quarter, and small ones and their asymmetries by more.", "Any hyperfine field from the 4f moments of Tm is left out.", "The remaining notes are on the crystal's structure and ground state.", "Tm is calculated as trivalent, with its 4f electrons held in the core, so their moment and levels are left out. Its PAW file is pslibrary's, regenerated with an added f projector that was set by agreement with VASP.", "Without a U, r²SCAN can turn an insulating oxide or halide with moments into a metal.", "The ground state's values with spin–orbit coupling are our DFT code's without it, plus the changes that VASP finds in r²SCAN, since our DFT code can't add it with our PAW files that hold 4f electrons in the core.", "The magnetic orders were compared without spin–orbit coupling, which is strong on Re, and can change which is lowest.", "r²SCAN can give a metal moments that are too large, or that the real one lacks, and can choose the wrong order."], "caution": "Some of these results are doubtful; see the notes after them.", "values": {"sites": {"Ba1": {"Vzz_1e21_V_per_m2": 3.84, "asymmetry": 0.0, "isotope": "137Ba", "quadrupole_coupling_size_MHz": 21.9, "highest_NQR_line_MHz": 11.0}, "Ba2": {"Vzz_1e21_V_per_m2": -4.38, "asymmetry": 0.0, "isotope": "137Ba", "quadrupole_coupling_size_MHz": 25.0, "highest_NQR_line_MHz": 12.5}, "Tm": {"Vzz_1e21_V_per_m2": null}, "Re": {"Vzz_1e21_V_per_m2": -20.8, "asymmetry": 0.0, "Vzz_axis": "along c", "isotope": "187Re", "quadrupole_coupling_size_MHz": 976, "highest_NQR_line_MHz": 293}, "O1": {"Vzz_1e21_V_per_m2": -3.28, "asymmetry": 0.05, "isotope": "17O", "quadrupole_coupling_size_MHz": 2.03, "highest_NQR_line_MHz": 0.609}, "O2": {"Vzz_1e21_V_per_m2": -1.98, "asymmetry": 0.91, "isotope": "17O", "quadrupole_coupling_size_MHz": 1.23, "highest_NQR_line_MHz": 0.329}}}, "structure": {"cell": {"a": 5.973, "c": 7.269}, "sites": [["Ba", "1a", 0, 0, 0], ["Ba", "2d", "1/3", "2/3", 0.3178], ["Tm", "2d", "1/3", "2/3", 0.8308], ["Re", "1b", 0, 0, 0.5], ["O", "3e", 0.5, 0, 0], ["O", "6i", 0.1537, 0.8463, 0.6486]], "relaxed_in": "r²SCAN", "starting_structure": "a guess, made by putting other elements into another crystal's structure, and relaxing or resizing it with learned potentials"}, "ground_state": {"method": "r²SCAN", "program": "our DFT code", "energy_above_hull_meV_per_atom": 0, "magnetic_order_without_4f_moments": "ferromagnetic", "kind_of_order_is_decided_in_this_method": false}, "notes_on_the_results": {"notes": ["In 10²¹ V/m², Vzz comes out as −0.63 (asymmetry 0.00) at Tm. That isn't given as a value, since the 4f electrons are frozen as a round shell, which leaves out their own gradient.", "By Löwdin's projections, Re's d orbitals hold 4.61 electrons, and dxy + dx²−y² − (dxz + dyz)/2 − dz² is −0.34, with z along the axis of Vzz. These counts move charge from anions to cations, so they compare only between sites with like neighbours, and to about 0.03 electron. A positive imbalance makes Vzz more positive, but uneven p orbitals, which aren't counted, often outweigh it.", "At Ba1, Ba2, O1 and O2, a coarser mesh of k-points may change the gradient by up to a quarter, or by 0.04 × 10²¹ V/m² where it is small.", "Where the asymmetry is near 1, Vzz's sign and axis say little.", "The remaining notes are on the crystal's structure and ground state.", "The magnetic order is undecided, since the lowest states are too close to rank with confidence.", "The Re ions lie on a symmetry axis and, by a rough count from the net moment, may have their d level partly filled. Uniform strains that split it led to no clearly lower state, but no run started from a Jahn–Teller distortion that alternates from ion to ion. So r²SCAN could have missed a gap that needs such a distortion, or an order of the orbitals or charges."]}, "run_times": {"this_property": ["Our DFT code, r²SCAN single point with electric field gradients, 2 runs (15 atoms, spin-polarised, 800 eV cutoff): 33 s (525 k-points) and 2.3 min (972 k-points) on 16 vCPUs.", "Our DFT code, r²SCAN single point (15 atoms, 486 k-points, spin-polarised): 37 s on 16 vCPUs (Intel Xeon).", "Together these used 56 vCPU-minutes."]}}